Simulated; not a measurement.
{"formula": "CsEuBr3", "space_group": "Pnma", "property": "band gap and magnetic moments under pressure", "method": {"name": "r²SCAN+rVV10, from cells of slightly less and more volume with the shape and atoms relaxed, at 0 K", "program": "dft", "known_error": "In our tests of r²SCAN on nine mostly stiff crystals without moments, the gap's dE/d ln V was on average 1.0 eV from the measured one and its dE/dP 7 meV per GPa, though a soft crystal's error per GPa can be many times that, and those tests say nothing of a magnet's slopes."}, "notes": ["The remaining notes are on the crystal's structure and ground state.", "r²SCAN can make the volume of a compound of divalent Eu 5% too small.", "r²SCAN puts europium's filled 4f states too high, so the real gap may be much wider than r²SCAN's.", "r²SCAN+rVV10 can choose the wrong magnetic order, or give one to a crystal that really has none."], "caution": "The crystal's structure or ground state is in some doubt; see the notes after the results.", "structure": {"cell": {"a": 8.345, "b": 11.693, "c": 8.01}, "sites": [["Cs", "4c", 0.0612, 0.25, 0.4818], ["Eu", "4a", 0, 0, 0], ["Br", "4c", 0.4924, 0.25, 0.5681], ["Br", "8d", 0.1998, 0.5352, 0.6959]], "relaxed_in": "r²SCAN+rVV10", "starting_structure": "a measured one from the Crystallography Open Database"}, "values": {"gap_slope_with_pressure_meV_per_GPa": 63.9, "gap_slope_with_log_volume_eV": -1.24, "least_direct_gap_slope_with_log_volume_eV": -1.24, "log_moment_slope_with_log_volume": 0.0, "hydrostatic_bulk_modulus_GPa": 19.4}, "ground_state": {"method": "r²SCAN+rVV10", "program": "dft", "energy_above_hull_meV_per_atom": 19, "band_gap_eV": 1.34, "magnetic_order": "ferromagnetic", "kind_of_order_is_decided_in_this_method": false}, "notes_on_the_results": {"notes": ["With 2% less and more volume (steps of 0.02 in ln V), and the shape and atoms relaxed, in the same magnetic order, the pressure changes by +0.40 and −0.38 GPa, which is a bulk modulus of 19.4 GPa. Each 1% of volume changes a by 0.18%, b by 0.19% and c by 0.63%.", "The r²SCAN+rVV10 gap changes by +25 meV when squeezed and by −24 meV when stretched, so dE/d ln V is −1.24 eV and dE/dP is 63.9 meV per GPa.", "The gap stays direct, so the least direct gap has nearly the same slope.", "The integral of the spin density's size, which is 1.42 μB per atom, changes by +0.01% when squeezed and by −0.01% when stretched, so d ln m/d ln V is 0.00. The net moment doesn't change.", "The remaining notes are on the crystal's structure and ground state.", "The magnetic order is undecided, since the lowest states are too close to rank with confidence.", "The gap depends on the order: in r²SCAN+rVV10 and on the same k-points, another state, with opposed spins and no net moment, has a gap that is 0.08 eV wider."]}, "run_times": {"this_property": ["r²SCAN+rVV10 relaxation in a fixed cell, 8 runs (20 atoms, 72 k-points, spin-polarised): from 43 s (1 step) to 76 s (4 steps) on 16 vCPUs (AMD EPYC), summing to 7.4 min.", "r²SCAN+rVV10 single point with band energies, 3 runs (20 atoms, 72 k-points, bands at 20 k-points, spin-polarised): 38 to 43 s each on 16 vCPUs (AMD EPYC), summing to 2.0 min.", "Together these used 2.5 vCPU-hours."]}}